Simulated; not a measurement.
{"formula": "InGaSn6", "space_group": "P4/mmm", "property": "electric field gradients and quadrupole couplings", "method": {"name": "r²SCAN", "program": "dft", "known_error": "In our tests on 74 crystals, 83 quadrupole couplings of various elements lay typically 10% from the measured ones, and within 25% four times in five, though small ones can be far off."}, "notes": ["The gradients are for atoms at rest. Vzz is the tensor's principal value of largest size. A coupling is the size of eQVzz/h, for the isotope's tabulated quadrupole moment Q (Stone, IAEA, INDC(NDS)-0833, 2021). A site's number counts its element's sites in the structure's order.", "Spin–orbit coupling is left out, which can move the gradients at and beside In and Sn. In our tests it moved some heavy elements' by next to nothing, and Bi's in Bi₂Se₃ by over half.", "The remaining notes are on the crystal's structure and ground state.", "r²SCAN puts grey tin, the reference for Sn, about 0.1 eV per atom too far below white tin, the metal (against the real difference in Mehl et al., arXiv:2010.07168). So a metal's formation energy can be about 0.1 eV too high for each Sn atom, as our fit to measured intermetallics also finds, with a wide scatter. That changes its energy above the hull only where elemental Sn is a competing phase."], "caution": "Some of these results are doubtful; see the notes after them.", "values": {"sites": {"In": {"Vzz_1e21_V_per_m2": -2.21, "asymmetry": 0.0, "isotope": "115In", "quadrupole_coupling_size_MHz": 41.3, "highest_NQR_line_MHz": 6.88}, "Ga": {"Vzz_1e21_V_per_m2": -1.63, "asymmetry": 0.0, "Vzz_axis": "along c", "isotope": "69Ga", "quadrupole_coupling_size_MHz": 6.72, "highest_NQR_line_MHz": 3.36}, "Sn1": {"Vzz_1e21_V_per_m2": -2.3, "asymmetry": 0.0}, "Sn2": {"Vzz_1e21_V_per_m2": -3.23, "asymmetry": 0.0}, "Sn3": {"Vzz_1e21_V_per_m2": -3.43, "asymmetry": 0.31}}}, "structure": {"cell": {"a": 5, "c": 8.36}, "sites": [["In", "1a", 0, 0, 0], ["Ga", "1b", 0, 0, 0.5], ["Sn", "1c", 0.5, 0.5, 0], ["Sn", "1d", 0.5, 0.5, 0.5], ["Sn", "4i", 0, 0.5, 0.2584]], "relaxed_in": "r²SCAN", "starting_structure": "a calculated one from the Alexandria database"}, "ground_state": {"method": "r²SCAN", "program": "dft", "energy_above_hull_meV_per_atom": 211, "magnetic_order": "none"}, "notes_on_the_results": {"notes": ["By Löwdin's projections, Ga's p orbital along the axis of Vzz holds 0.59 electrons, and the two across it 0.55 each on average. These counts move charge from anions to cations, so they compare only between sites with like neighbours, and to about 0.03 electron. In our tests an imbalance of under 0.2 electron followed the gradient poorly.", "At In, Sn1, Sn2 and Sn3, a coarser mesh of k-points may change the gradient by up to a quarter, or by 0.04 × 10²¹ V/m² where it is small."]}, "run_times": {"this_property": ["r²SCAN single point with electric field gradients (8 atoms, 1,960 k-points): 12 s on 16 vCPUs (AMD EPYC).", "r²SCAN single point with electric field gradients (8 atoms, 968 k-points): 18 s on 4 vCPUs (AMD EPYC).", "r²SCAN single point (8 atoms, 392 k-points): 15 s on 4 vCPUs (AMD EPYC).", "Together these used 5.4 vCPU-minutes."]}}